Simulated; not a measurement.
{"formula": "Cu2GeS3", "space_group": "Cc", "property": "the elastic constants, and the bulk, shear and Young's moduli", "method": {"name": "small strains, starting from the crystal as relaxed in vdW-DF2", "program": "VASP 6.6.1", "run_in": "vdW-DF2", "as_run": ["VASP strained the relaxed crystal, in vdW-DF2."], "in_general": "The cell is strained slightly along each independent direction, its atoms are relaxed, and the elastic constants are read from the stresses, in the ground state's own method and magnetic order. The moduli are Hill's means for a dense polycrystal at 0 K. They say how a perfect crystal gives at first, and nothing of when it yields or breaks. Our DFT code, VASP or ABINIT gives the forces and stresses, and our own scripts fit the constants to them. Outside our DFT code they also relax the atoms, and they correct VASP's stress for its cutoff."}, "notes": ["VASP strained the relaxed crystal, in vdW-DF2."], "structure": {"cell": {"a": 6.71, "b": 11.702, "c": 6.765, "beta": 109.12}, "sites": [["Cu", "4a", 0, 0.083, 0], ["Cu", "4a", 0.0107, 0.2494, 0.4977], ["Ge", "4a", 0.0221, 0.4124, 0.0162], ["S", "4a", 0.3834, 0.0834, 0.1307], ["S", "4a", 0.3863, 0.2476, 0.6268], ["S", "4a", 0.387, 0.4152, 0.1256]], "relaxed_in": "vdW-DF2", "starting_structure": "a calculated one from the Materials Project"}, "values": {"bulk_modulus_in_GPa": 55, "shear_modulus_in_GPa": 27, "Young's_modulus_in_GPa": 69}, "notes_on_the_results": {"notes": ["Elastic constants in GPa (atoms relaxed under strains of about 2%, x along a and y in the plane of a and b): C₁₁ = 101, C₁₂ = 35.5, C₁₃ = 29.8, C₂₂ = 100, C₂₃ = 31.6, C₃₃ = 99.5, C₄₄ = 22.0, C₅₅ = 22.5, C₆₆ = 31.4, C₁₅ = 9.6, C₂₅ = −9.6, C₃₅ = 0.1, C₄₆ = −8.5.", "A polycrystal, by Hill's mean: bulk modulus 55.0 GPa, shear modulus 26.9 GPa, Young's modulus 69.4 GPa, Poisson's ratio 0.29."]}, "run_times": {"this_calculation": ["The learned potential PET-OMat, finite-difference Hessian to precondition DFT's relaxation, 8 runs (12 atoms): 9 to 10 s each on 4 vCPUs (AMD EPYC), summing to 76 s.", "VASP, vdW-DF2 relaxation in a fixed cell for the elastic constants, 8 runs (12 atoms, 9×9×9 k-mesh): from 16 min (3 steps) to 67 min (4 steps) on 16 vCPUs, summing to 5.3 h.", "Together these used 85 vCPU-hours."]}}